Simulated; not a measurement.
{"formula": "Ti2AuSi2", "space_group": "P4/mbm", "property": "electric field gradients and quadrupole couplings", "method": {"name": "r²SCAN", "program": "dft", "known_error": "These runs use's own PAW data, which differ from the ground state's."}, "notes": ["The gradients are for atoms at rest. Vzz is the tensor's principal value of largest size. A coupling is the size of eQVzz/h, for the isotope's tabulated quadrupole moment Q (Stone, IAEA, INDC(NDS)-0833, 2021).", "Spin–orbit coupling is left out, which can move the gradients at and beside Au. In our tests it moved some heavy elements' by next to nothing, and Bi's in Bi₂Se₃ by over half."], "caution": "Some of these results are doubtful; see the notes after them.", "values": {"sites": {"Ti": {"Vzz_1e21_V_per_m2": 2.77, "asymmetry": 0.38, "isotope": "49Ti", "quadrupole_coupling_size_MHz": 16.5, "highest_NQR_line_MHz": 3.49}, "Au": {"Vzz_1e21_V_per_m2": -4.36, "asymmetry": 0.0, "Vzz_axis": "along c", "isotope": "197Au", "quadrupole_coupling_size_MHz": 57.7, "highest_NQR_line_MHz": 28.9}, "Si": {"Vzz_1e21_V_per_m2": -3.0, "asymmetry": 0.18}}}, "structure": {"cell": {"a": 6.422, "c": 3.66}, "sites": [["Ti", "4g", 0.1714, 0.6714, 0], ["Au", "2b", 0, 0, 0.5], ["Si", "4h", 0.3736, 0.8736, 0.5]], "relaxed_in": "r²SCAN", "starting_structure": "a calculated one from the Alexandria database"}, "ground_state": {"method": "r²SCAN", "program": "dft", "energy_above_hull_meV_per_atom": 28, "magnetic_order": "none"}, "notes_on_the_results": {"notes": ["By Löwdin's projections in the DFT code, Au's d orbitals hold 9.50 electrons, and dxy + dx²−y² − (dxz + dyz)/2 − dz² is −0.11, with z along the axis of Vzz. These counts move charge from anions to cations, so they compare only between sites with like neighbours, and to about 0.03 electron. A positive imbalance makes Vzz more positive, but uneven p orbitals, which aren't counted, often outweigh it.", "The gradient at Au is less sure than the known error says. Those of linear gold(I) were 11 to 38% too small, and those of square-planar gold(III) up to 1.9 mm/s off, most of all where the measured one is near zero.", "At Ti and Si, a coarser mesh of k-points may change the gradient by up to a quarter, or by 0.04 × 10²¹ V/m² where it is small."]}, "run_times": {"this_property": ["r²SCAN single point with electric field gradients (10 atoms, 2,662 k-points): 42 s on 4 vCPUs (Intel Xeon).", "r²SCAN single point with electric field gradients on a coarser k-mesh as a check (10 atoms, 1,176 k-points): 92 s on 4 vCPUs (Intel Xeon).", "r²SCAN single point (10 atoms, 576 k-points): 14 s on 4 vCPUs (Intel Xeon).", "Together these used 9.9 vCPU-minutes."]}}